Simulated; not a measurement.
{"material": "Pm-3m RuAl(100) on I-4 Ni₃P(110)", "family": "joints between two conductors", "design": {"substrate": "Ni3P", "film": "RuAl", "fit": 1}, "method": "One abrupt interface between two stoichiometric slabs in vacuum, at 0 K, with the film strained to the substrate. Each crystal was relaxed beforehand in r²SCAN+rVV10 in VASP. The learned potential PET-MAD ranked its faces and endings, and with D3 chose the arrangement, and but for a ferromagnet set the film's thinning and inner displacements and each slab's far face, which DFT holds as they are. r²SCAN+rVV10 in our DFT code (PAW, 480 eV, dipole correction) relaxed up to 6 Å on each side of the interface, and the same atoms of each slab alone, for up to three pairs of endings. The values are those of the pair with the highest work of separation less what its two cuts cost in the potential.", "check_against_measurements": {"summary": "The works were compared with published values for 30 pairs. The 6 pairs of solid elements, whose values rest on estimated surface energies, were 0.27 J/m² off (root mean square), but the 24 of a metal on a carbide, nitride or boride, mostly measured as liquid drops and then raised by 28% (the median by which the solid metals' calculated surface energies exceed their liquids' measured surface tensions), were 1.3 J/m² too high on average, and their differences hardly beat predicting none (1.15 against 1.26 J/m²). The work functions of 41 faces, nearly all of elements, were 0.31 eV off, and 0.11 eV too low on average. Works between other compounds, and the distance, are unchecked. About a fifth of the library was added after this comparison: most of its magnets, ordered alloys and semimetals, every crystal of over 24 atoms, and those with Pr, Nd or a noble gas.", "properties": {"work of separation": {"bar": "missed, with an error in a change of 1.18 J/m², against a bar of 0.45 and 1.44 for predicting no change", "least_change_taken_as_resolved": "1.45 J/m²"}, "contact potential": {"bar": "missed, with an error in a change of 0.41 eV, against a bar of 0.30 and 0.82 for predicting no change", "least_change_taken_as_resolved": "0.45 eV"}}}, "warnings": ["Nothing tests whether the two crystals would react, or whether this interface could be grown. Other faces, endings or oxygen contents can give very different values."], "substrate": {"formula": "Ni3P", "space_group": "I-4", "lattice_lengths_A": [8.844, 8.844, 4.317], "face": "(110)", "cells_in_the_ending": 1, "outer_planes_before_relaxing": "Ni₂, NiP at 0.4 Å, P at 1.0 Å, Ni at 1.3 Å", "bare_work_function_eV": 4.89}, "film": {"formula": "RuAl", "space_group": "Pm-3m", "lattice_lengths_A": [2.979, 2.979, 2.979], "face": "(100)", "cells_in_the_ending": 1, "outer_planes_before_relaxing": "Ru, Al at 1.5 Å, Ru at 3.0 Å", "bare_work_function_eV": 4.41}, "fit": "3 cells of RuAl(100) on 1 of Ni₃P(110), with [011] along [001], in 27.0 Å² and 56 atoms; the film is strained by +2.5% and −1.0% in the plane and −0.4% along its normal", "values": {"work_of_separation_J_per_m2": 4.65, "shortest_distance_across_A": 2.27, "contact_potential_eV": -0.48}, "standard_errors": {}, "definitions": {"work_of_separation_J_per_m2": "The energy to part the interface into two relaxed slabs, with the film still strained.", "shortest_distance_across_A": "The shortest distance between an atom of the substrate and one of the film.", "contact_potential_eV": "The film's work function less the substrate's, on the bare faces that join."}, "search": ["the learned potential PET-MAD, with D3's dispersion, relaxed 32 placings of 2 pairs of endings, and has a work of separation of 4.94 J/m² for this one", "Ni₃P ends, before relaxing and in one cell of its face, in Ni₂, NiP at 0.4 Å, P at 1.0 Å, Ni at 1.3 Å", "RuAl ends, before relaxing and in one cell of its face, in Ru, Al at 1.5 Å, Ru at 3.0 Å"], "other_endings": [], "bonding": "shortest distance across 2.27 Å (Ru–P, the film's atom first); contacts within 1.17 times their covalent radii and 0.7 Å of both atoms' shortest: Ru–P 7.4 per nm² at 2.27–2.40 Å, Ru–Ni 48.2 per nm² at 2.43–2.95 Å", "structure": {"cell_A": [[4.317, 0.0, 0.0], [2.158, 6.254, 0.0], [0.0, 0.0, 35.84]], "symbols": "Ni Ni P Ni P Ni Ni Ni Ni Ni Ni P Ni P Ni Ni Ni Ni P Ni P Ni Ni Ni Ni Ni Ni P Ni P Ni Ni Al Ru Al Ru Al Ru Al Ru Al Ru Al Ru Al Ru Al Ru Al Ru Al Ru Al Ru Al Ru", "substrate_atoms": 32, "positions_from_the_learned_potential_A": [[3.35, 5.36, 6.61], [4.34, 2.96, 6.66], [5.5, 4.74, 6.79], [3.26, 0.66, 6.9], [1.12, 1.2, 7.21], [2.26, 3.03, 7.69], [2.17, 5.59, 8.68], [4.3, 4.32, 8.74], [4.31, 1.93, 9.05], [2.14, 0.71, 9.17], [2.2, 3.34, 10.07], [5.31, 5.22, 10.41], [3.16, 5.62, 10.98], [1.16, 1.64, 10.94], [4.3, 3.45, 11.3], [3.34, 1.04, 11.36], [5.49, 5.22, 12.67], [2.15, 2.84, 12.66], [3.33, 4.64, 13.08], [0.99, 0.68, 13.03], [3.16, 1.07, 13.59], [4.35, 2.93, 13.94], [4.34, 5.62, 14.84], [2.17, 4.37, 14.97], [2.07, 2.0, 15.21], [4.31, 0.67, 15.39], [4.47, 3.49, 16.3], [3.16, 5.35, 16.7], [5.25, 5.71, 17.36], [3.31, 1.76, 16.97], [2.32, 3.55, 17.57], [1.07, 1.32, 17.5], [0.7, 1.41, 29.23], [2.86, 1.41, 27.98], [0.7, 1.41, 26.42], [2.86, 1.41, 24.98], [0.72, 1.41, 23.51], [2.89, 1.41, 22.05], [0.78, 1.43, 20.56], [3.01, 1.39, 19.16], [2.86, 3.5, 29.23], [5.02, 3.49, 27.98], [2.86, 3.5, 26.42], [5.02, 3.5, 24.98], [2.84, 3.5, 23.51], [4.98, 3.5, 22.02], [2.71, 3.5, 20.58], [4.67, 3.55, 18.99], [5.02, 5.58, 29.23], [2.86, 5.58, 27.98], [5.02, 5.58, 26.42], [2.86, 5.58, 24.98], [5.03, 5.58, 23.51], [2.89, 5.58, 22.03], [5.1, 5.55, 20.57], [3.03, 5.58, 19.06]], "relaxed_positions_A": [[3.35, 5.36, 6.61], [4.34, 2.96, 6.66], [5.5, 4.74, 6.79], [3.26, 0.66, 6.9], [1.12, 1.2, 7.21], [2.26, 3.03, 7.69], [2.17, 5.59, 8.68], [4.3, 4.32, 8.74], [4.31, 1.93, 9.05], [2.14, 0.71, 9.17], [2.2, 3.34, 10.07], [5.31, 5.22, 10.41], [3.16, 5.62, 10.98], [1.16, 1.64, 10.94], [4.3, 3.45, 11.3], [3.34, 1.04, 11.36], [5.5, 5.22, 12.67], [2.16, 2.83, 12.68], [3.33, 4.64, 13.09], [0.99, 0.67, 13.04], [3.17, 1.07, 13.61], [4.37, 2.95, 13.97], [4.36, 5.61, 14.85], [2.18, 4.37, 14.98], [2.09, 2.0, 15.22], [4.32, 0.67, 15.42], [4.5, 3.51, 16.34], [3.17, 5.37, 16.72], [5.26, 5.72, 17.39], [3.31, 1.77, 16.99], [2.34, 3.57, 17.61], [1.08, 1.34, 17.52], [0.7, 1.41, 29.27], [2.86, 1.41, 28.02], [0.7, 1.41, 26.46], [2.86, 1.41, 25.02], [0.71, 1.41, 23.55], [2.88, 1.42, 22.07], [0.76, 1.44, 20.62], [2.97, 1.37, 19.2], [2.86, 3.5, 29.27], [5.02, 3.49, 28.02], [2.86, 3.5, 26.46], [5.02, 3.5, 25.02], [2.83, 3.5, 23.55], [4.96, 3.49, 22.06], [2.7, 3.5, 20.61], [4.69, 3.52, 19.03], [5.02, 5.58, 29.27], [2.86, 5.58, 28.02], [5.02, 5.58, 26.46], [2.86, 5.58, 25.02], [5.04, 5.58, 23.55], [2.89, 5.58, 22.06], [5.11, 5.54, 20.62], [3.04, 5.6, 19.11]], "largest_force_eV_per_A": 0.014}, "run_times": ["structure search with the learned potential PET-MAD and D3 (56 atoms): 111 s on 16 vCPUs (AMD EPYC).", "r²SCAN+rVV10 relaxation of a slab in our DFT code, 3 runs (24 to 56 atoms): 34 to 198 s each on 16 vCPUs (AMD EPYC).", "r²SCAN+rVV10 single point of a slab in our DFT code, 3 runs (24 to 56 atoms): 18 to 119 s each on 16 vCPUs (AMD EPYC, Intel Xeon)."]}